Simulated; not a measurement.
{"conductor": "NiAl (CsCl type)", "boundary": "Σ3 (111)[1-10] symmetric tilt boundary", "disorientation_deg": 60.0, "guest": "Mg in place of Ni", "series": ["The resistance that guests add to the Σ3 (111)[1-10] symmetric tilt boundary of NiAl (CsCl type)", "The resistance that Mg adds to conductors' grain boundaries"], "method": "Landauer transmission at zero bias between two semi-infinite perfect crystals, from plane-wave PAW DFT in our DFT code, in r²SCAN, PBEsol and LAK (the meta-GGA of Lebeda, Aschebrock and Kümmel), all on one structure. The junction's potential comes from a slab of 60 atoms, with about 15 Å or more of each crystal, k-points that span 38 Å or more, a Gaussian smearing of 0.1 eV and no search for lower electronic states. Each crystal's potential comes from a bulk run of its own. The plane waves fade out smoothly around 480 eV in r²SCAN, 360 eV in PBEsol and 570 eV in LAK. The conductance per area, G, is averaged over the electrons' energies at 300 K, with the atoms at rest, and is summed over 1,292 inequivalent k-points in r²SCAN, which the program refined. With G₁ and G₂ the perfect crystals' ballistic conductances, the specific resistance is 1/G − (1/G₁ + 1/G₂)/2, a formula that takes the arriving electrons' directions to be randomised. 1 fΩ m² is 10⁻¹⁵ Ω m². Those sizes and methods are of the cell with 7.04 guests per nm². The clean boundary has the same cutoffs, in its own repeat.", "structure_found_by": "The clean boundary is flat, ordered and at 0 K. 665 trials on interatomic potentials, ranked by the learned potential PET-MAD, proposed its forms, at the crystal's own composition. r²SCAN relaxed the best in a periodic bicrystal, whose boundaries are about 14 Å apart, and this is the lowest that ended soundly, or the simplest that ties with it. It was then set between two perfect crystals at r²SCAN's lattice, which were held at the offset of that bicrystal's grains, and r²SCAN relaxed the 21 Å between them again, in a slab with about 7 Å or more of each. At 1.76 guests per nm², a learned potential proposed the guest's sites, r²SCAN relaxed 2 of them, and the lowest sound one was taken. Each denser cell starts from that site in a smaller repeat, with no new search, so it needn't be the lowest form at its coverage, and whether it would form wasn't calculated. Every cell was relaxed as a bicrystal with guests at one of its two boundaries, whose grains could part and slide, and then between perfect crystals as the clean one was. The guests are an ordered array, and not a random one. The dilute guest had no moment over 0.1 μB, so no cell has spin.", "tests": "On 15 ordered grain boundaries in 11 conductors, 25 Å of each crystal in the slab changed the resistance by at most 0.5%. Relaxing a region about 10 Å thicker around each of those boundaries changed its resistance by at most 2%. As a second code, SIESTA with TBtrans repeated 200 of our smaller ordered boundaries in PBEsol, on the same structures and by the same formula. Of those, 95 had a guest, and 183 were drawn at random. It gave no result on 2 more. Our DFT code's whole resistance differed from SIESTA's by a median 1.3%, and by at most 20%. In seven null tests, in which the guest was the host's own atom in a shaken supercell, the resistance came within 1.5% of the clean boundary's, and our margin for a real change is twice that. Without the refined run, what the guests add in the main method moved by a median 0.2% of the clean boundary's resistance, and by at most 3%, in 51 cells of 19 cases. A null test at copper's coherent twin was then 3.6% off, so without that run the margin is 7% at a boundary that reflects under a tenth.", "lab_check": "We found no usable measurement of what a known amount of an impurity adds to a boundary's resistance. On elemental metals' clean boundaries this method missed its lab check, as in earlier studies, since real polycrystals resisted up to several times as much.", "the_dilute_site": {"about": "In r²SCAN, PBEsol and RPBE, on r²SCAN's structures, scaled to each method's lattice, at a fixed length and at 0 K. A negative energy favours the boundary over the guest's lowest such site in the bulk. In 20 tests, twice the area moved such an energy by about 0.04 eV on average (3 to 6% of the mean size), and by 0.2 eV at most. The lab check above isn't of these energies.", "sort": "in place of Ni", "distance_from_the_boundary's_plane_A": 2.57, "segregation_energy_eV": {"r²SCAN": -0.32, "PBEsol": -0.33, "RPBE": -0.33}}, "by_coverage": [{"guests_per_nm2": 1.76, "guests'_spacing_along_their_rows_and_between_those_A": [8.1, 7.0], "doubts": ["Some of these results are doubtful; see the notes after them."], "results": {"r²SCAN": {"specific_resistance_fOhm_m2": 0.752, "conductance_per_fOhm_m2": 0.596, "perfect_crystal's_ballistic_conductance_per_fOhm_m2": 1.08, "percent_of_channels_reflected": 44.8, "program's_estimate_of_the_k_sum's_error_in_the_conductance_percent": 0.7}, "PBEsol": {"specific_resistance_fOhm_m2": 0.739, "conductance_per_fOhm_m2": 0.602, "perfect_crystal's_ballistic_conductance_per_fOhm_m2": 1.08, "percent_of_channels_reflected": 44.5, "program's_estimate_of_the_k_sum's_error_in_the_conductance_percent": 0.7}, "LAK": {"specific_resistance_fOhm_m2": 0.773, "conductance_per_fOhm_m2": 0.5883, "perfect_crystal's_ballistic_conductance_per_fOhm_m2": 1.08, "percent_of_channels_reflected": 45.4, "program's_estimate_of_the_k_sum's_error_in_the_conductance_percent": 0.7}}, "clean_boundary's_specific_resistance_fOhm_m2": {"r²SCAN": 0.7, "PBEsol": 0.679, "LAK": 0.718}, "added_resistance_fOhm_m2": {"r²SCAN": 0.053, "PBEsol": 0.06, "LAK": 0.055}, "added_as_percent_of_the_clean": {"r²SCAN": 8, "PBEsol": 9, "LAK": 8}, "agreement": "All 3 methods with a value have it raise the resistance, by 8% to 9%.", "in_r²SCAN": {"guest's_neighbours_within_1.25_times_its_shortest_bonds_A": {"Al": [2.61, 2.61, 2.61, 2.65, 2.65, 2.65, 2.66, 2.7], "Ni": [2.71, 2.71, 2.71, 2.87, 2.87, 2.87]}, "widening_over_the_clean_boundary_A": 0.07, "grains'_slide_from_the_start_A": 0.0, "largest_change_in_a_distance_under_3.5_A_from_the_start_A": 0.03, "guest's_Bader_charge_e": 1.57}, "notes_on_the_results": {"doubts": ["In r²SCAN and PBEsol and LAK this cell or the clean one lacks the second, refined self-consistent run, so their difference is less sure."]}}, {"guests_per_nm2": 3.52, "guests'_spacing_along_their_rows_and_between_those_A": [4.0, 7.0], "doubts": ["Some of these results are doubtful; see the notes after them."], "results": {"r²SCAN": {"specific_resistance_fOhm_m2": 0.897, "conductance_per_fOhm_m2": 0.5488, "perfect_crystal's_ballistic_conductance_per_fOhm_m2": 1.08, "percent_of_channels_reflected": 49.2, "program's_estimate_of_the_k_sum's_error_in_the_conductance_percent": 0.8}, "PBEsol": {"specific_resistance_fOhm_m2": 0.875, "conductance_per_fOhm_m2": 0.5568, "perfect_crystal's_ballistic_conductance_per_fOhm_m2": 1.09, "percent_of_channels_reflected": 48.7, "program's_estimate_of_the_k_sum's_error_in_the_conductance_percent": 0.8}, "LAK": {"specific_resistance_fOhm_m2": 0.927, "conductance_per_fOhm_m2": 0.5395, "perfect_crystal's_ballistic_conductance_per_fOhm_m2": 1.08, "percent_of_channels_reflected": 50.0, "program's_estimate_of_the_k_sum's_error_in_the_conductance_percent": 0.7}}, "clean_boundary's_specific_resistance_fOhm_m2": {"r²SCAN": 0.7, "PBEsol": 0.679, "LAK": 0.718}, "added_resistance_fOhm_m2": {"r²SCAN": 0.198, "PBEsol": 0.195, "LAK": 0.209}, "added_as_percent_of_the_clean": {"r²SCAN": 28, "PBEsol": 29, "LAK": 29}, "agreement": "All 3 methods with a value have it raise the resistance, by 28% to 29%.", "in_r²SCAN": {"guest's_neighbours_within_1.25_times_its_shortest_bonds_A": {"Ni": [2.59, 2.78, 2.78, 2.9, 2.9, 3.13], "Al": [2.62, 2.65, 2.73, 2.73, 2.75, 2.75, 2.75, 2.78]}, "widening_over_the_clean_boundary_A": 0.24, "grains'_slide_from_the_start_A": 0.21, "largest_change_in_a_distance_under_3.5_A_from_the_start_A": 0.69, "guest's_Bader_charge_e": "left out, as the program doubted its basins"}, "notes_on_the_results": {"doubts": ["From its start at the searched site the grains slid by 0.2 Å, and neighbours' distances changed by up to 0.7 Å. So the boundary has changed its form, and the added resistance includes that.", "In r²SCAN and PBEsol and LAK this cell or the clean one lacks the second, refined self-consistent run, so their difference is less sure."]}}, {"guests_per_nm2": 7.04, "guests'_spacing_along_their_rows_and_between_those_A": [4.0, 3.5], "doubts": ["Some of these results are doubtful; see the notes after them."], "results": {"r²SCAN": {"specific_resistance_fOhm_m2": 1.81, "conductance_per_fOhm_m2": 0.3658, "perfect_crystal's_ballistic_conductance_per_fOhm_m2": 1.08, "percent_of_channels_reflected": 66.1, "program's_estimate_of_the_k_sum's_error_in_the_conductance_percent": 0.7}, "PBEsol": {"specific_resistance_fOhm_m2": 1.73, "conductance_per_fOhm_m2": 0.3767, "perfect_crystal's_ballistic_conductance_per_fOhm_m2": 1.08, "percent_of_channels_reflected": 65.2, "program's_estimate_of_the_k_sum's_error_in_the_conductance_percent": 0.7}, "LAK": {"specific_resistance_fOhm_m2": 1.9, "conductance_per_fOhm_m2": 0.3542, "perfect_crystal's_ballistic_conductance_per_fOhm_m2": 1.08, "percent_of_channels_reflected": 67.1, "program's_estimate_of_the_k_sum's_error_in_the_conductance_percent": 0.7}}, "clean_boundary's_specific_resistance_fOhm_m2": {"r²SCAN": 0.7, "PBEsol": 0.679, "LAK": 0.718}, "added_resistance_fOhm_m2": {"r²SCAN": 1.11, "PBEsol": 1.05, "LAK": 1.18}, "added_as_percent_of_the_clean": {"r²SCAN": 158, "PBEsol": 155, "LAK": 164}, "agreement": "All 3 methods with a value have it raise the resistance, by 155% to 164%.", "in_r²SCAN": {"guest's_neighbours_within_1.25_times_its_shortest_bonds_A": {"Ni": [2.68, 2.68, 2.68, 3.23, 3.23, 3.23], "Al": [2.71, 2.71, 2.71, 2.82, 2.82, 2.82, 2.87, 2.93]}, "widening_over_the_clean_boundary_A": 0.58, "grains'_slide_from_the_start_A": 0.01, "largest_change_in_a_distance_under_3.5_A_from_the_start_A": 1.03, "guest's_Bader_charge_e": 1.58}, "notes_on_the_results": {"doubts": ["From its start at the searched site the grains slid by 0.0 Å, and neighbours' distances changed by up to 1.0 Å. So the boundary has changed its form, and the added resistance includes that.", "In r²SCAN and PBEsol and LAK this cell or the clean one lacks the second, refined self-consistent run, so their difference is less sure."]}}], "the_boundary": {"about": "In r²SCAN, for the clean boundary in the periodic bicrystal. A bond joins unlike atoms within 3.1 Å. An atom is disturbed if its neighbours lie, as a root mean square, over a tenth of the shortest bond from their places in either grain.", "lattice_constants_A": [2.864, 2.864, 2.864], "energy_J_m2": 0.834, "excess_volume_A3_per_A2": 0.34, "repeat's_area_A2": 14.2, "the_boundary's_plane_is": "a mirror", "disturbed_atoms_per_nm2": 35.2, "net_bonds_missing_per_nm2": 14.1, "shortest_distances_A": {"bicrystal": {"Al–Al": 2.83, "Al–Ni": 2.34, "Ni–Ni": 2.36}, "bulk": {"Al–Al": 2.86, "Al–Ni": 2.48, "Ni–Ni": 2.86}}}, "structure_at_7.04_guests_per_nm2": {"guest's_place_among_the_atoms_between_counted_from_0": 8, "repeat_in_the_plane_A": [[4.05, 0.0, 0.0], [2.025, 3.5074, 0.0]], "lower_crystal": {"fills_the_heights_below_A": 3.827, "vectors_A": [[-2.025, 3.5074, 0.0], [-4.05, 0.0, 0.0], [-2.025, 1.1691, 1.6534]], "atoms_A": [["Ni", 3.042, 1.759, 4.24], ["Al", 3.042, 1.759, 6.72]]}, "atoms_between_A": [["Ni", 3.042, 1.759, 4.243], ["Al", 1.017, 0.59, 5.054], ["Ni", 5.067, 2.928, 5.922], ["Al", 3.042, 1.759, 6.709], ["Ni", 1.017, 0.59, 7.522], ["Al", 5.067, 2.928, 8.418], ["Ni", 3.041, 1.759, 9.122], ["Al", 1.016, 0.59, 9.981], ["Mg", 5.066, 2.928, 11.349], ["Ni", 1.016, 0.59, 12.662], ["Al", 3.041, 1.759, 12.927], ["Al", 5.066, 2.928, 14.223], ["Ni", 1.017, 0.59, 15.148], ["Al", 3.042, 1.759, 15.938], ["Ni", 5.067, 2.928, 16.689], ["Al", 1.017, 0.59, 17.589], ["Ni", 3.042, 1.759, 18.407], ["Al", 5.067, 2.928, 19.212], ["Ni", 1.017, 0.59, 20.067], ["Al", 3.042, 1.759, 20.875], ["Ni", 5.067, 2.928, 21.707], ["Al", 1.017, 0.59, 22.535], ["Ni", 3.042, 1.759, 23.355], ["Al", 5.067, 2.928, 24.188]], "upper_crystal": {"fills_the_heights_above_A": 24.597, "vectors_A": [[2.025, -3.5074, 0.0], [4.05, 0.0, 0.0], [2.025, -1.1691, 1.6534]], "atoms_A": [["Ni", 3.042, 1.759, 18.397], ["Al", 3.042, 1.759, 20.877]]}}, "run_times": ["r²SCAN relaxation between two leads, in our DFT code, 2 runs (40 to 41 atoms): 14 to 158 s each on 16 vCPUs (AMD EPYC, Intel Xeon).", "r²SCAN relaxation of a bicrystal and its third vector, in our DFT code, 2 runs (128 atoms): 12 to 130 s each on 32 vCPUs (AMD EPYC, Intel Xeon).", "r²SCAN relaxation between two leads, in our DFT code, 2 runs (82 to 160 atoms): 80 to 172 s each on 32 vCPUs (AMD EPYC).", "r²SCAN transmission in our DFT code, 2 runs (122 to 240 atoms): 82 to 239 s each on one H100.", "PBEsol transmission in our DFT code, 2 runs (122 to 240 atoms): 64 to 189 s each on one H100.", "LAK transmission in our DFT code, 2 runs (122 to 240 atoms): 121 to 580 s each on one H100.", "r²SCAN transmission in our DFT code, 2 runs (60 to 61 atoms): 159 to 1,532 s each on 16 vCPUs (Intel Xeon, Intel Xeon 6975P-C).", "PBEsol transmission in our DFT code, 2 runs (60 to 61 atoms): 201 to 1,164 s each on 16 vCPUs (Intel Xeon).", "LAK transmission in our DFT code, 2 runs (60 to 61 atoms): 148 to 1,974 s each on 16 vCPUs (AMD EPYC, Intel Xeon).", "r²SCAN relaxation of a bicrystal and its third vector, in our DFT code, 4 runs (32 to 64 atoms): 16 to 257 s each on 16 vCPUs (Intel Xeon)."]}